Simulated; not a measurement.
{"formula": "TiVRh6", "space_group": "P4/mmm", "property": "relaxed structure and formation energy", "method": {"name": "r²SCAN", "program": "dft", "known_error": "On alloys and other crystals with few anions or none in our tests, it missed measured formation enthalpies by 0.05 eV per atom and volumes by 1.5% on average. Its competing phases and elements may have used any of our builds. Put on one zero, their energies agreed within 0.13 meV per atom in nine of ten, but about one magnetic run in fifty ended in another state."}, "notes": ["A learned potential took the relaxation's first steps, and DFT finished it. No distortion of lower symmetry was looked for, except any that an order of spins or orbitals brings, so the crystal may be unstable against one.", "The hull is built from a list of measured and predicted phases of these elements, in the same method. Most of those were relaxed by a learned potential and then loosely by DFT, which in a few left the potential's cell as it was.", "In our tests the cohesive energies of 22 transition metals missed by 0.4 eV per atom on average, and a compound carries its elements' errors in proportion.", "The states at the Fermi level are averaged over about 0.1 eV.", "A label such as Rh1 counts that element's sites, in the structure's order.", "The formation energy is relative to ω-Ti (lower in r²SCAN than its usual form), bcc V and fcc Rh.", "Our list of phases has no other structure of this formula, so none was compared."], "structure": {"cell": {"a": 3.797, "c": 7.597}, "sites": [["Ti", "1a", 0, 0, 0], ["V", "1b", 0, 0, 0.5], ["Rh", "1c", 0.5, 0.5, 0], ["Rh", "1d", 0.5, 0.5, 0.5], ["Rh", "4i", 0, 0.5, 0.2557]], "relaxed_in": "r²SCAN", "before_relaxation": {"source": "a calculated one from the Alexandria database", "space_group": "P4/mmm", "cell": {"a": 3.83, "c": 7.67}, "sites": [["Ti", "1a", 0, 0, 0], ["V", "1b", 0, 0, 0.5], ["Rh", "1c", 0.5, 0.5, 0], ["Rh", "1d", 0.5, 0.5, 0.5], ["Rh", "4i", 0, 0.5, 0.2552]]}}, "values": {"formation_energy_eV_per_atom": -0.552, "energy_above_hull_meV_per_atom": 0, "cohesive_energy_eV_per_atom": 5.8, "band_gap_eV": 0.0, "states_at_fermi_level_per_eV_per_atom": 0.58, "unenhanced_sommerfeld_coefficient_mJ_per_K2_per_mol_of_atoms": 1.37, "density_g_per_cm3": 10.86, "volume_Å3_per_atom": 13.69, "magnetic_order": "none", "dimensions_of_bonding": 3, "is_polar": false, "nearest_neighbours_Å": {"Rh–Rh": 2.65, "V–Rh": 2.65, "Ti–Rh": 2.68}, "neighbours": {"Ti": "12 Rh (4 at 2.68 and 8 at 2.72 Å) [cuboctahedron]", "V": "12 Rh (8 at 2.65 and 4 at 2.68 Å) [cuboctahedron]", "Rh1": "4 Ti at 2.68 Å and 8 Rh at 2.72 Å [cuboctahedron]", "Rh2": "8 Rh at 2.65 Å and 4 V at 2.68 Å [cuboctahedron]", "Rh3": "2 V at 2.65 Å, 8 Rh (2 at 2.65, 4 at 2.68 and 2 at 2.72 Å) and 2 Ti at 2.72 Å [cuboctahedron]"}, "shortest_distances_of_other_pairs_Å": {"Ti–Ti": 3.8, "V–V": 3.8, "Ti–V": 3.8}, "lowest_mixture_of_other_formulas": [{"formula": "Ti2VRh9", "space_group": "P4/mmm", "share_of_atoms": 0.75, "formation_energy_eV_per_atom": -0.592, "structure_is_from": "Alexandria"}, {"formula": "VRh3", "space_group": "P6_3/mmc", "share_of_atoms": 0.25, "formation_energy_eV_per_atom": -0.424, "structure_is_from": "the Materials Project"}], "energy_above_that_mixture_meV_per_atom": -3}, "notes_on_the_results": {"notes": ["The VRh₃ in the mixture lies 9 meV per atom below a measured form, which is in space group Pm-3m (COD 1523066).", "No lower state came from starting with parallel or opposed spins."]}, "run_times": {"relaxation_and_ground_state": ["The learned potential PET-OMat, first guess at the structure, which DFT may not use (8 atoms): 9 s on 4 vCPUs (AMD EPYC).", "r²SCAN single point, 12 runs: from 7 s (8 atoms, 300 k-points, light settings) to 34 s (16 atoms, 196 k-points, spin-polarised, light settings) on 4 vCPUs (AMD EPYC), summing to 3.0 min.", "r²SCAN single point (16 atoms, 192 k-points, spin-polarised, light settings): 14 s on 16 vCPUs (AMD EPYC).", "r²SCAN relaxation (8 atoms, 384 k-points, 5 steps): 20 s on 4 vCPUs (AMD EPYC).", "r²SCAN single point with band energies (8 atoms, 432 k-points, bands at 175 k-points): 24 s on 4 vCPUs (AMD EPYC).", "Together these used 19 vCPU-minutes."]}}